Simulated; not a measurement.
{"property": "adsorption energy", "adsorbate": "tBuOH", "adsorbate_name": "tert-butanol", "adsorbate_formula": "C4H10O", "surface": "amorphous SiO₂ with 4.1 OH per nm²", "series": ["Adsorption of water and the alcohols, ROH, on amorphous SiO₂ with 4.1 OH per nm², changing the group R", "Adsorption of tBuOH on hydroxylated amorphous oxides, changing the oxide", "Adsorption of tBuOH on hydroxylated SiO₂, changing its form and face", "Adsorption of tBuOH on the metals, nitrides and oxides that meet in selective deposition, changing the surface"], "definition": "The energy of the slab with one adsorbate, less those of the relaxed clean slab and the free adsorbate, so that a negative one means binding. It has no zero-point, thermal or spin–orbit term.", "method": "Plane-wave PAW DFT, with a dipole correction and Gaussian smearing of 0.01 eV, extrapolated to none. r²SCAN+rVV10 relaxed the slabs at a cutoff of 570 eV with the Γ point. rev-vdW-DF2, RPBE-D3, HSE06-D3 and ωB97M-V are self-consistent single points on those structures, at 510 eV (570 for ωB97M-V). D3 is the dftd3 library's, with zero damping for RPBE and Becke–Johnson damping for HSE06. The free adsorbate is in a box, at Γ, relaxed from a conformer that the learned potential OrbMol chose. The DFT code's cutoffs are the middle of a smooth edge, and its single points have its search for lower electronic states. The slab's runs have no spin, and that with the adsorbate was tested for a magnetic state.", "slab": "The slab was cut from a glass that the learned potential PET-MAD-S 1.6 quenched from the melt, and that r²SCAN+rVV10 relaxed to zero stress. Its lower part is held, and the cut bonds there are capped with H or OH. That potential chose which silanols to condense, and annealed the top, and r²SCAN+rVV10 then chose among several forms. Its cell has 60 O, 29 Si and 12 H, and one adsorbate on one side, which is 0.69 per nm².", "search": "The learned potential PET-MAD with D3 and another learned potential proposed poses from 240 starts and 48 further moves. DFT took a few steps in 10 trials, and went on to relax 3. The search was for the whole molecule, and didn't look for its reactions, whose products may lie much lower. Starts were put in contact, so a barrier may lie between the gas and a structure here.", "known_errors": "Against 14 measured energies of small molecules on hydroxylated silica, r²SCAN+rVV10 failed our check. It missed them by 0.51 eV on average (95% of their mean), mostly binding too strongly, and changes between like cases by 0.30 eV (326%). The other methods' errors in the energies were 83% in rev-vdW-DF2, 78% in RPBE-D3, 101% in HSE06-D3 and 93% in ωB97M-V. All but one of those cases set a powder against the best site of a small patch of glass, which has deep hollows and strained Si. They leave out additions across a Si–O bond, by a rule made after the first results. On quartz, the one crystal, r²SCAN+rVV10's error was 5%. In 76 adsorptions of molecules on silicon and, less often, its oxide and nitride, mostly weak ones, the mean differences from our values corrected to CCSD(T) were 8% (0.05 eV) for r²SCAN+rVV10, 10% for rev-vdW-DF2, 12% for ωB97M-V, 15% for RPBE-D3 and 17% for HSE06-D3. In 70 random cases, two searches that were at least as thorough as this one differed by over 0.05 eV in five (by up to 1.2 eV, or about 50%), and in a sixth only one of them found a minimum with the molecule whole. So a lower structure is missed in a few per cent or more. In 25 cases, 1.3 to 2 times the area moved the energy by 0.02 eV on average (1%), and 0.19 at most. In 27 cases on nine crystalline faces, a slab half as thick again moved it by 0.01 eV on average (1%) and 0.08 at most, but on rutile TiO₂(110) the thickness moved it by up to 0.3 eV (12%). ", "notes": ["This is one patch of 1.5 nm² of one glass, whose sites differ from each other and from other patches'. It has strained small rings, and hollows about 5 Å deep.", "The energies here count from a higher, metastable form."], "adsorption_energy_eV": {"r²SCAN+rVV10": -1.16, "rev-vdW-DF2": -1.13, "RPBE-D3": -1.12, "HSE06-D3": -1.17, "ωB97M-V": -1.14}, "agreement": "The 5 functionals agree on the sign. They span 0.05 eV, or 4% of r²SCAN+rVV10's value.", "log10_of_the_desorption_rate_per_s": {"about": "Only an estimate, which takes the binding energy for the barrier. Its prefactor of 1e16 per second is assumed, and could be off by two or three powers of ten. Each 0.1 eV of error in the energy is about another, and r²SCAN+rVV10 mostly binds too strongly, so the true rate is probably higher, and may lie outside the range. A reaction may come first.", "150 °C": {"r²SCAN+rVV10": 2, "range_over_the_functionals": [2, 3]}, "300 °C": {"r²SCAN+rVV10": 6, "range_over_the_functionals": [6, 6]}}, "in_r²SCAN+rVV10": {"geometry": {"about": "A bond here is a distance within 0.4 Å of the sum of two covalent radii, or 0.3 Å with H.", "binding": "No atom of it is within bonding distance of the surface. It donates 1 hydrogen bond and accepts 2 hydrogen bonds.", "hydrogen_bonds_ang": [{"surface O–H···O": 1.7}, {"surface O–H···O": 1.88}, {"adsorbate O–H···O": 2.27}], "height_of_its_lowest_O_over_the_outermost_O_ang": -0.71, "its_most_changed_bonds_free_and_adsorbed_ang": {"C–O": [[1.438, 1.48]], "C–C": [[1.525, 1.515], [1.525, 1.52], [1.519, 1.519]]}, "largest_move_in_the_slab_but_for_H_ang": {"O": 0.1}, "shortest_distance_to_its_periodic_images_ang": 7.8}, "parts_of_the_energy_eV": {"straining_the_slab": 0.24, "straining_the_adsorbate": 0.03, "joining_the_two_in_those_shapes": -1.43}, "rVV10's_term_within_the_whole_eV": -0.32, "bader_charges_e": {"net_on_the_adsorbate's_atoms": 0.07, "at_its_closest_bonds_before_and_after": {"surface H (which had bonds to 1 O)": [0.62, 0.66], "adsorbate O (which had bonds to 1 C and 1 H)": [-1.11, -1.13], "adsorbate H (which had bonds to 1 O)": [0.55, 0.58], "surface O (which had bonds to 2 Si)": [-1.68, -1.68]}}, "dipole_of_the_free_adsorbate_debye": 1.57, "shift_of_the_vacuum_level_on_adsorption_eV": 0.12, "other_relaxed_structures": [{"binding": "No atom of it is within bonding distance of the surface. It donates 1 hydrogen bond and accepts 1 hydrogen bond.", "energy_from_the_same_zero_eV": -1.13}, {"binding": "No atom of it is within bonding distance of the surface. It accepts 1 hydrogen bond.", "energy_from_the_same_zero_eV": -0.93}], "structure": {"about": "In Å, from the slab's nearest atom, with z along the outward normal.", "cell_ang": [[12.048, 0.0, 0.0], [-0.184, 12.041, 0.0], [0.0, 0.0, 32.0]], "adsorbate": ["C 3.20 -2.44 0.06", "C 2.33 -1.30 0.55", "C 3.03 0.04 0.39", "C 1.84 -1.52 1.97", "O 1.10 -1.27 -0.27", "H 4.11 -2.51 0.65", "H 3.49 -2.29 -0.98", "H 2.66 -3.39 0.14", "H 3.34 0.20 -0.65", "H 2.38 0.86 0.69", "H 3.93 0.08 1.01", "H 1.17 -0.71 2.27", "H 1.31 -2.46 2.05", "H 2.69 -1.54 2.65", "H 1.38 -1.18 -1.19"], "nearest_atoms_of_the_slab": ["H 0.00 0.00 0.00", "H 0.07 -2.82 -0.02", "O 1.90 -0.02 -3.07", "O -0.68 0.72 0.08", "O -0.46 -3.64 -0.02", "O 2.17 -2.65 -3.53", "Si 1.52 -1.26 -4.10", "O 2.20 2.62 -2.06", "O 6.50 -3.83 -0.80", "O 3.19 -4.98 -2.48", "O -1.08 -2.69 -2.36", "O 0.41 3.17 -0.32", "Si 1.41 1.55 -3.01", "O -0.10 1.57 -2.40", "O -0.09 -1.28 -4.24", "O 7.49 -1.78 0.43", "Si 2.24 -4.29 -3.61", "O 5.00 -5.91 -0.81", "Si -0.61 2.01 -0.89", "Si 3.80 -6.33 -1.79", "Si -1.46 -3.82 -1.26", "Si 1.40 3.89 -1.38", "Si 7.65 -2.69 -0.86", "O 2.71 -7.11 -0.87"]}}, "orbital_levels_from_the_vacuum_eV": {"about": "A thin slab's edges differ from a thick crystal's, and may be those of either face. An empty level within 1.2 eV of the vacuum is left out.", "r²SCAN+rVV10": {"clean_slab_over_the_whole_zone": {"highest_filled": -8.15, "lowest_empty": -1.94}, "free_adsorbate": {"highest_filled": -6.47}, "with_the_adsorbate_on_the_mesh": {"highest_filled": -8.08, "lowest_empty": -2.02, "shares_of_those_on_the_adsorbate": [0.77, 0.06]}}, "HSE06": {"clean_slab_over_the_whole_zone": {"highest_filled": -9.09, "lowest_empty": -1.75}, "free_adsorbate": {"highest_filled": -7.39}, "with_the_adsorbate_on_the_mesh": {"highest_filled": -8.91, "lowest_empty": -1.79, "shares_of_those_on_the_adsorbate": [0.87, 0.05]}}}, "runs_below": "They are those on the slab with its adsorbate, and any that ran out of memory. The references' had like inputs, and are left out with their warnings. The first steps were stopped after six on purpose, which the DFT code can call a failure.", "run_times": ["relaxations with a learned potential, and not DFT (116 atoms): 46 s on one shared H100.", "search for poses with the learned potential PET-MAD-S 1.6.0 and D3 (116 atoms): 1,249 s on 16 vCPUs (Intel Xeon).", "r²SCAN+rVV10 first steps from several poses in the DFT code, 3 runs (116 atoms): 132 to 545 s each on 8 vCPUs (AMD EPYC, Intel Xeon).", "r²SCAN+rVV10 relaxation, 2 runs (116 atoms): 69 to 403 s each on 8 vCPUs (AMD EPYC).", "r²SCAN+rVV10 single point, 3 runs (116 atoms): 88 to 203 s each on 8 vCPUs (AMD EPYC).", "rev-vdW-DF2 and RPBE single points (116 atoms): 36 s on 8 vCPUs (AMD EPYC).", "HSE06 single point (116 atoms): 18 s on one H200.", "ωB97M-V single point (116 atoms): 17 s on one H200."]}